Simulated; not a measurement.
{"formula": "RbHgBrF2", "space_group": "P2_1/m", "property": "band gap", "method": {"name": "HSE06, without phonons or spin–orbit coupling, but for the values that name the coupling", "program": "dft", "known_error": "In our tests on 150 semiconductors to which it gave 1 to 4 eV, HSE06 missed the measured gap by 0.3 eV on average, and was up to about 1 eV too narrow in ionic ones."}, "notes": ["HSE06's band edges were sought on its k-mesh, at points where the ground state's bands lie at or near their edges, and where its own levels pointed to a narrower gap. So a place that symmetry doesn't fix is usually taken from those bands, and is only rough.", "The change that spin–orbit coupling makes to the gap is from HSE06 made self-consistent with it.", "In our tests on 16 gaps under 4 eV, HSE06 with the coupling was 0.2 eV narrower than measured on average, and it can be 1 eV narrower in an ionic crystal.", "Coordinates of k are in the reciprocal axes of the conventional cell."], "values": {"band_gap_eV": 3.7, "gap_type": "indirect, but nearly direct", "valence_top_at": "near k = (0, 0.14, 0)", "conduction_bottom_at": "Γ", "least_direct_gap_eV": 3.72, "least_direct_gap_at": "Γ", "band_gap_with_spin_orbit_eV": 3.63, "gap_type_with_spin_orbit": "indirect", "least_direct_gap_with_spin_orbit_eV": 3.66}, "structure": {"cell": {"a": 6.394, "b": 4.604, "c": 8.298, "beta": 99.67}, "sites": [["Rb", "2e", 0.2124, 0.25, 0.4096], ["Hg", "2e", 0.1858, 0.25, 0.913], ["Br", "2e", 0.5328, 0.25, 0.8101], ["F", "2e", 0.9866, 0.25, 0.6571], ["F", "2e", 0.9817, 0.25, 0.0938]], "relaxed_in": "r²SCAN+rVV10", "starting_structure": "a calculated one from the Alexandria database"}, "ground_state": {"method": "r²SCAN+rVV10", "program": "dft", "energy_above_hull_meV_per_atom": 45, "band_gap_eV": 2.73, "band_gap_with_spin_orbit_eV": 2.66, "magnetic_order": "none"}, "notes_on_the_results": {"notes": ["At their nearest, the two edges' k-points lie 0.19 Å⁻¹ apart."]}, "run_times": {"this_property": ["HSE06 single point with band energies, 2 runs (10 atoms): 6 s (18 k-points, bands at 1 k-point) and 9 s (50 k-points, bands at 7 k-points) on 16 vCPUs (AMD EPYC).", "HSE06+SOC single point with band energies (10 atoms, 18 k-points, bands at 1 k-point): 19 s on 16 vCPUs (AMD EPYC).", "Together these used 9.1 vCPU-minutes."]}}